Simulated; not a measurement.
{"formula": "Sr2Cu4GeSi3", "space_group": "P-4m2", "property": "band gap", "method": {"name": "HSE06, without phonons or spin–orbit coupling", "program": "dft", "known_error": "In our tests HSE06 closed several narrow gaps, of up to 0.3 eV, and an optical one of 0.75 eV. A zero can also be false where the real crystal has a lower symmetry."}, "structure": {"cell": {"a": 4.166, "c": 10.104}, "sites": [["Sr", "2g", 0, 0.5, 0.2459], ["Cu", "1a", 0, 0, 0], ["Cu", "1b", 0.5, 0.5, 0], ["Cu", "2g", 0, 0.5, 0.6325], ["Ge", "1c", 0.5, 0.5, 0.5], ["Si", "1d", 0, 0, 0.5], ["Si", "2g", 0, 0.5, 0.8775]], "relaxed_in": "r²SCAN", "starting_structure": "a calculated one from the Alexandria database"}, "values": {"band_gap_eV": 0.0}, "ground_state": {"method": "r²SCAN", "program": "dft", "energy_above_hull_meV_per_atom": 82, "band_gap_eV": 0.0, "magnetic_order": "none"}, "run_times": {"this_property": ["HSE06 single point with band energies (10 atoms, 147 k-points, bands at 10 k-points): 44 s on 16 vCPUs (AMD EPYC)."]}}